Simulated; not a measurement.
{"formula": "LaFeAl9", "space_group": "P6_3/mmc", "property": "optical response and colour of a metal", "method": {"name": "r²SCAN", "program": "dft", "known_error": "In our tests on 21 metals, its reflectance near 633 nm missed the measured one by 4 percentage points in the median, but by 19 to 28 in copper, TiN and AuAl₂, and in an earlier test by 38 in VN."}, "notes": ["The spectrum is that of independent particles, without local fields or spin–orbit coupling. The free electrons' damping isn't calculated, but taken as 0.1 eV. The transitions between bands are smeared by 0.1 eV, and their lifetimes, which would smooth peaks and dips, are left out.", "A reflectance is a flat surface's at normal incidence, and the colour is that of its mirror reflection in daylight. They and ε are means over polarisations. The film is free-standing and has that mean ε, and the sunlight is AM1.5G. The sphere is far smaller than the wavelength, and a value for a range is a mean over photon energy.", "r²SCAN misplaces the f levels of La, so the transitions from or to them are unreliable.", "The lowest plasmon is taken as the first energy at which ε₁ rises through zero with an ε₂ under 2, or under 5 if that zero is sharp. The strongest peak of energy loss can lie far higher. Over 8 eV ε₁ often grazes zero, so the plasmon can be many eV wide, and another zero could have counted. Its energy hasn't been tested against measurement.", "The remaining notes are on the crystal's structure and ground state.", "r²SCAN puts the magnetic metals Cr, Fe and Co too low in energy beside many of their compounds, so one that has been made can seem unstable, most of all where that element is among its competing phases."], "values": {"unscreened_plasma_energy_of_free_electrons_eV": 3.62, "polarisation_of_plasmon_and_onset": "none, as they are those of the mean ε", "lowest_plasmon_eV": 15.01, "interband_onset_eV": null, "reflectance_percent": {"450 nm": 65, "550 nm": 67, "633 nm": 65, "650 nm": 65}, "permittivity_at_633_nm": {"ε1": -6.4, "ε2": 32}, "interband_ε2": {"0.5 eV": 85, "0.75 eV": 67, "1 eV": 58, "1.25 eV": 48, "1.5 eV": 44, "2 eV": 31, "3 eV": 18, "5 eV": 7.0}, "plasmonic_quality_−ε1/ε2_at_633_nm": 0.2, "colour_CIELAB": {"L*": 85, "a*": -2, "b*": 1, "C*": 2}, "sunlight_absorbed_by_an_opaque_piece_percent": 33, "daylight_through_a_10_nm_film_percent": 13, "width_of_hyperbolic_range_eV": 0.0, "absorption_of_a_small_sphere_in_water_um2_per_um3": {"400 to 700 nm": 11, "700 to 1350 nm": 3.1}, "mean_interband_ε2_from_800_to_2500_nm": 58}, "structure": {"cell": {"a": 7.342, "c": 8.239}, "sites": [["La", "2b", 0, 0, 0.25], ["Fe", "2c", "1/3", "2/3", 0.25], ["Al", "6h", 0.526, 0.052, 0.25], ["Al", "12k", 0.2099, 0.4198, 0.0214]], "relaxed_in": "r²SCAN", "starting_structure": "a guess, made by putting other elements into another crystal's structure, and relaxing or resizing it with learned potentials"}, "ground_state": {"method": "r²SCAN", "program": "dft", "energy_above_hull_meV_per_atom": 9, "magnetic_order": "none"}, "notes_on_the_results": {"notes": ["The free electrons' plasma energy is 3.62 eV (3.6 across c and 3.7 along c). With the transitions between bands, the lowest plasmon lies at 15.01 eV, where the mean ε₁ rises through zero and ε₂, with the free electrons' part, is 0.18.", "The mean ε₂ of the transitions between bands is already over 1 at 0.3 eV, the lowest energy that is looked at, so no onset is given. A clear window, in which it stays under 1 just above the plasmon, is looked for only where the plasmon lies under 5 eV.", "At 633 nm, by axis, ε is −12 + 32i across c and 4.9 + 31i along c. Depending on the polarisation, it reflects 68% across c and 58% along c, a contrast of 10 points.", "The absorption of a small sphere of it in water has no strong, clear peak between 0.5 and 5 eV, but rises to 53 μm² per μm³ by 5 eV. The sphere's plasmon needs ε₁ near −3.5 and a small ε₂.", "From 1.07 eV to 2.23 eV, ε₁ is negative for one polarisation and positive for another, and that is the widest of several such stretches. But to count as hyperbolic it has to be larger in size than ε₂ in both, and no such range is 0.05 eV wide. Within that stretch it comes nearest at 1.43 eV, where ε is −13 + 52i across c and 9.6 + 39i along c."]}, "run_times": {"this_property": ["r²SCAN single point with independent-particle optics (22 atoms, 6×6×6 k-mesh, 147 empty bands, k·p interpolation between the k-points): 53 min on 4 vCPUs (AMD EPYC)."]}}